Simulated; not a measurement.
{"formula": "C10H8Cl2N8Zn", "space_group": "Cc", "property": "spin–orbit splittings at the band edges", "method": {"name": "r²SCAN with spin–orbit coupling", "program": "dft", "known_error": "In our tests on 11 semiconductors with no atom heavier than tellurium, r²SCAN's split-off energies were typically 5% under the measured ones (in Carrier and Wei, arXiv:cond-mat/0403409), while its gaps are usually too narrow, and its spin splittings have had only one test against measurement (Sakano et al., arXiv:1205.3005)."}, "notes": ["The bands, and so the gap, were made self-consistent with spin–orbit coupling, with no atom moved.", "Coordinates of k are in the reciprocal axes of the conventional cell.", "The remaining notes are on the crystal's structure and ground state.", "In a crystal of molecules, the gap in r²SCAN+rVV10 was typically 35 to 45% narrower than by G₀W₀ in our tests."], "values": {"r²SCAN_gap_without_the_coupling_eV": 3.55, "r²SCAN_gap_with_the_coupling_eV": 3.54, "valence_top_at": "near k = (0, 0.17, 0)", "conduction_bottom_at": "near k = (0.25, 1, −0.08)", "valence_spin_splitting_meV": 18, "valence_spin_splitting_coefficient_α_eV_Å": 0.13, "conduction_spin_splitting_meV": 0}, "structure": {"cell": {"a": 6.625, "b": 11.775, "c": 16.873, "beta": 95.8}, "sites": [["Zn", "4a", 0.0011, 0.0668, 0.0007], ["C", "4a", 0.0315, 0.1617, 0.6763], ["C", "4a", 0.0918, 0.1109, 0.8306], ["C", "4a", 0.1209, 0.1512, 0.2095], ["C", "4a", 0.2318, 0.1711, 0.7895], ["C", "4a", 0.2442, 0.0868, 0.1657], ["C", "4a", 0.3459, 0.1544, 0.9145], ["C", "4a", 0.3626, 0.1305, 0.3182], ["C", "4a", 0.3999, -0.0097, 0.0823], ["C", "4a", 0.4152, 0.4242, 0.287], ["C", "4a", 0.4285, 0.0488, 0.2053], ["N", "4a", 0.0237, 0.4888, 0.1507], ["N", "4a", 0.168, 0.1018, 0.9096], ["N", "4a", 0.184, 0.172, 0.2861], ["N", "4a", 0.2068, 0.1981, 0.7129], ["N", "4a", 0.2301, 0.0481, 0.0881], ["N", "4a", 0.3917, 0.1959, 0.8441], ["N", "4a", 0.3884, 0.3977, 0.2093], ["N", "4a", 0.4922, 0.0685, 0.2812], ["H", "4a", 0.0183, 0.2543, 0.3324], ["H", "4a", 0.0012, 0.1804, 0.6132], ["H", "4a", 0.1667, 0.4484, 0.1626], ["H", "4a", 0.2966, 0.4728, 0.3117], ["H", "4a", 0.4052, 0.1504, 0.3805], ["H", "4a", 0.4478, 0.1649, 0.9682], ["H", "4a", 0.4393, 0.0525, 0.5294], ["H", "4a", 0.4759, 0.3132, 0.6854], ["Cl", "4a", 0.3076, 0.4137, 0.9775], ["Cl", "4a", 0.314, 0.2793, 0.519]], "relaxed_in": "r²SCAN+rVV10", "starting_structure": "a measured one from the Crystallography Open Database"}, "ground_state": {"method": "r²SCAN+rVV10", "program": "dft", "energy_above_hull_meV_per_atom": 172, "magnetic_order": "none"}, "notes_on_the_results": {"notes": ["Without the coupling, neither edge is a threefold level that lies clear of the other bands, so no split-off energy is given.", "Spins at the valence edge: the band's two branches lie 18 meV apart. The edge lies 0.089 Å⁻¹ from Γ, where time reversal makes them meet, and 5.0 meV higher than the band there. Near Γ they part by 2αk, with a linear coefficient α of 0.13 eV Å along [0 1 0] and next to nothing across it. The spins keep mostly to one axis, along [1 0 2]. Their component along it makes up 99% of their squared length, with each direction of k weighted by its splitting squared. Rashba's pattern makes up 61% of the spins' squared length, with the same weights.", "Spins at the conduction edge: the band's two branches lie within 1 meV of each other. The edge is a valley away from the k-points at which time reversal makes them meet, so it has no linear coefficient.", "The remaining notes are on the crystal's structure and ground state.", "Its volume ends 5% smaller than in the measured structure from which it began. The calculation leaves out thermal and zero-point expansion."]}, "run_times": {"this_property": ["r²SCAN single point, 2 runs (58 atoms): 13 s (16 k-points) and 42 s (75 k-points) on 16 vCPUs (Intel Xeon).", "r²SCAN single point with band energies, 2 runs (58 atoms, 16 k-points): 48 s (bands at 37 k-points) and 68 s (bands at 36 k-points) on 16 vCPUs (Intel Xeon).", "r²SCAN+SOC single point with band energies (58 atoms, 16 k-points, with a search for the band edges over many further k-points): 3.4 min on 16 vCPUs (Intel Xeon).", "Together these used 99 vCPU-minutes."]}}